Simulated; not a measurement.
{"formula": "MgGeO3", "space_group": "C2/c", "property": "point defect", "of": {"defect": "Li on Mg's site", "site": ["Mg", "4e", 0, 0.7305, 0.25]}, "method": {"name": "r²SCAN supercell at one k-point, searched from several starting structures in PBEsol, relaxed in VASP, given its energies by single points in our DFT code, corrected for its size, and set against HSE06's band edges", "program": "VASP 6.6.1 for the supercells' structures, with our DFT code for their energies, our DFT code for the band edges and the permittivity, and pydefect 0.10.1 for the correction", "known_error": "Twenty-four acceptors' levels were 0.26 eV from measured ones on average, and mostly too deep, and localised holes were up to 0.8 eV too deep; formation energies were 0.5 eV off for Schottky and Frenkel pairs, nearly all in halides, and a like calculation of neutral oxygen vacancies was 0.8 eV off. All those tests but the oxygen vacancies' had VASP's energies for the supercells, and not our DFT code's. The cells weren't relaxed again in our DFT code, which would usually change the energies only slightly. A capture's relaxation and emission peak are more sensitive to that."}, "notes": ["The remaining notes are on the crystal's structure and ground state.", "The gap in r²SCAN is typically 20 to 30% too narrow, by our tests."], "caution": "Some of these results are doubtful; see the notes after them.", "structure": {"cell": {"a": 9.604, "b": 8.931, "c": 5.163, "beta": 100.84}, "sites": [["Mg", "4e", 0, 0.0926, 0.25], ["Mg", "4e", 0, 0.7305, 0.25], ["Ge", "8f", 0.1997, 0.4052, 0.29], ["O", "8f", 0.116, 0.0904, 0.6309], ["O", "8f", 0.1172, 0.2566, 0.1182], ["O", "8f", 0.1389, 0.4302, 0.5981]], "relaxed_in": "r²SCAN", "starting_structure": "a measured one from the Crystallography Open Database"}, "values": {"host_band_gap_eV": 4.59, "stable_charges": [0, -1], "further_charges_may_be_stable": true, "transition_levels": [{"charges": "0/-1", "above_valence_band_eV": 1.44, "below_conduction_band_eV": 3.15, "kind": "hole localised at the defect"}], "formation_energy_with_fermi_level_at_valence_band_top_eV": {"0": 1.63, "-1": 3.07}, "formation_energy_with_fermi_level_in_mid_gap_eV": 0.78, "growth_for_these_energies": {"favours_the_defect": "most", "chemical_potentials_from_elements_at_0_K_eV": {"Li": -3.1, "Mg": -5.19}, "in_equilibrium_with": ["O₂ gas at 1000 K and 1 bar", "solid Li₂GeO₃ from the Materials Project", "solid Li₄Ge₅O₁₂ from the Materials Project"]}, "unpaired_electrons": {"0": 1, "-1": 0}, "capture_of_a_carrier": {"charge_before": 0, "captures": "electron", "zero_phonon_line_eV": 3.15, "relaxation_energy_eV": 1.23, "mean_phonon_energy_meV": 65, "huang_rhys_factor": 19.0, "classical_barrier_to_nonradiative_capture_eV": 0.75, "emission_peak_if_radiative_eV": 1.92, "emission_width_at_300_K_eV": 0.72}}, "ground_state": {"method": "r²SCAN", "program": "our DFT code", "energy_above_hull_meV_per_atom": 0, "magnetic_order": "none"}, "notes_on_the_results": {"notes": ["Charges from +1 to −1 were calculated, in a supercell of 80 atoms whose images lie 10.0 Å apart. There, at one mean-value k-point, away from Γ, VASP relaxed seven defect structures with PBEsol, and then, with r²SCAN, the best at each charge that the defect held. A relaxation stops, often at its first step in the second functional, once it is predicted to gain under 4 meV more in the first or 8 meV in the second, and that gain is counted. One that runs out of steps may have up to 50 meV left. The size correction (after Kumagai and Oba) uses a static permittivity of 7.5 to 9.0 by axis. Of two sites it is on the one that is lowest at a charge of −1, by 0.12 eV in PBEsol. Its other charges were started only there, and on another site its levels may differ.", "Aligned by the mean electrostatic potential, HSE06's valence-band top lies 0.84 eV below r²SCAN's, and its conduction-band bottom 0.30 eV above r²SCAN's, whose gap is 3.45 eV with the supercell's settings. Unless it is said below, a deep level stays put while those edges move, so its depth changes by that edge's shift.", "The formation energies and levels are from single points in our DFT code with r²SCAN, at the same k-point, on the structures that VASP relaxed: the perfect cell's and the defect's at charges of +1, 0 and −1, and also as the trapped hole distorts it. The elements' energies are our DFT code's too, as the chemical potentials are. The structures, the spins, the orbitals that decide which states count and the relaxation that follows a capture are VASP's. So are r²SCAN's own gap and band edges above, and the energy by which the perfect crystal traps a carrier, which therefore compares only roughly with the energies here.", "At the level (0/−1) the hole is localised on a single O (one with 1 Ge, 1 Li and 1 Mg neighbours). Its energy is taken from the orbital that it empties, in the distorted cell with that orbital filled, since r²SCAN would spread it out, and moves with the valence-band top from r²SCAN to HSE06. It isn't known whether the defect can turn positive, since no starting structure put a second hole into the first one's distortion.", "At a charge of −1, it has 6 O at 2.04 to 2.25 Å, where Mg had 6 O at 2.02 to 2.20 Å. At a charge of 0 the defect has the localised hole. 69% of its orbital is on one O, with 20% on another O nearby. The first O's bond to Ge, of 1.71 Å, lengthens by 0.07 Å, its bond to Mg, of 1.99 Å, lengthens by 0.06 Å, and its bond to Li, of 2.04 Å, lengthens by 0.20 Å.", "At a charge of 0 the defect can capture an electron from the conduction-band bottom, which frees 3.15 eV. The atoms then move, by 2.4 amu^½ Å in mass-weighted distance, and give 1.23 eV to phonons, so the emission peaks at 1.92 eV. Of that relaxation, 0.35 eV is the correction for the cell's size, mostly for the ions' polarisation beyond it. The motion and its forces are only those within the cell. By the forces that set off that motion, the phonons' mean energy is 65 meV, and so the Huang–Rhys factor is 19. That makes the band 0.67 eV wide at half its height in the cold, and 0.72 eV at 300 K. The two states' parabolas cross 0.75 eV up, which is the classical barrier to capture without light. Any error in HSE06's gap passes into these energies. Stiff modes rule the phonons' mean energy, so the Huang–Rhys factor is a lower bound. In our tests in GaN, this method's emission peaks were 0.15 to 0.9 eV too low.", "By this method a hole also traps itself in the perfect crystal, by 0.70 eV, so no more than the rest of its depth binds it to the defect.", "O₂ is taken as no richer than at 1000 K and 1 bar, and all else is at 0 K. With the Fermi level less than 1.52 eV below the conduction-band bottom its energy is below zero, so it would form until it had pushed the Fermi level back.", "Only the nearest neighbours are listed, so longer bonds may be left out. HSE06 often makes so wide a gap too narrow, by a few tenths of an eV or, in the widest, by over 2 eV, so levels may lie further from one edge or both than is given, and one just inside the true gap may be missed. The edges' error also passes into the formation energies of charged states, and of those with a shallow or localised carrier."]}, "run_times": {"this_property": ["Our DFT code, r²SCAN single point, 6 runs: from 9 s (20 atoms, 48 k-points) to 52 s (80 atoms, 1 k-point, spin-polarised) on 4 vCPUs, summing to 2.5 min.", "Our DFT code, HSE06 single point with band energies (20 atoms, 30 k-points, bands at 1 k-point): 48 s on 16 vCPUs (AMD EPYC).", "Our DFT code, r²SCAN single point with band energies, 2 runs (20 atoms, 90 k-points): 15 s (bands at 4 k-points) and 40 s (bands at 14 k-points) on 4 vCPUs.", "Our DFT code, r²SCAN DFPT Γ-point phonons, permittivity and Born charges with their ground state (20 atoms, 48 k-points, further k-points of its own for the field's response): 42 s on 16 vCPUs (AMD EPYC).", "pydefect, finite-size charge corrections, 17 runs: 2 to 4 s each on 4 vCPUs, summing to 36 s.", "Its runs, timed or not, include those on the perfect crystal, and any on an element, but not those behind its hull of competing phases."]}}